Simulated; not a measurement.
{"formula": "Ti2MoGa", "space_group": "P4/mmm", "property": "relaxed structure and formation energy", "method": {"name": "r²SCAN", "program": "dft", "known_error": "On alloys and other crystals with few anions or none in our tests, it missed measured formation enthalpies by 0.05 eV per atom and volumes by 1.5% on average. Its competing phases and elements may have used one too. Put on one zero, their energies agreed within 0.13 meV per atom in nine of ten, but about one magnetic run in fifty ended in another state."}, "notes": ["A learned potential took the relaxation's first steps, and DFT finished it. No distortion of lower symmetry was looked for, except any that an order of spins or orbitals brings, so the crystal may be unstable against one.", "The hull is built from a list of measured and predicted phases of these elements, in the same method. Most of those were relaxed by a learned potential and then loosely by DFT, which in a few left the potential's cell as it was.", "In our tests the cohesive energies of 22 transition metals missed by 0.4 eV per atom on average, and a compound carries its elements' errors in proportion.", "The states at the Fermi level are averaged over about 0.1 eV.", "The formation energy is relative to ω-Ti (lower in r²SCAN than its usual form), bcc Mo and α-Ga."], "structure": {"cell": {"a": 3.248, "c": 5.969}, "sites": [["Ti", "2g", 0, 0, 0.24], ["Mo", "1c", 0.5, 0.5, 0], ["Ga", "1d", 0.5, 0.5, 0.5]], "relaxed_in": "r²SCAN", "before_relaxation": {"source": "a calculated one from the Open Quantum Materials Database", "space_group": "P4/mmm", "cell": {"a": 3.253, "c": 5.982}, "sites": [["Ti", "2g", 0, 0, 0.2393], ["Mo", "1c", 0.5, 0.5, 0], ["Ga", "1d", 0.5, 0.5, 0.5]]}}, "values": {"formation_energy_eV_per_atom": -0.415, "energy_above_hull_meV_per_atom": 11, "cohesive_energy_eV_per_atom": 4.87, "band_gap_eV": 0.0, "states_at_fermi_level_per_eV_per_atom": 0.58, "unenhanced_sommerfeld_coefficient_mJ_per_K2_per_mol_of_atoms": 1.38, "density_g_per_cm3": 6.89, "volume_Å3_per_atom": 15.74, "magnetic_order": "none", "dimensions_of_bonding": 3, "is_polar": false, "nearest_neighbours_Å": {"Ti–Mo": 2.71, "Ti–Ga": 2.77}, "neighbours": {"Ti": "4 Mo at 2.71 Å, 4 Ga at 2.77 Å and 6 Ti (1 at 2.87, 1 at 3.10 and 4 at 3.25 Å)", "Mo": "8 Ti at 2.71 Å, 2 Ga at 2.98 Å and 4 Mo at 3.25 Å", "Ga": "8 Ti at 2.77 Å, 2 Mo at 2.98 Å and 4 Ga at 3.25 Å"}, "lowest_mixture_of_other_formulas": [{"formula": "Ti3MoGa2", "space_group": "Cmmm", "share_of_atoms": 0.5, "formation_energy_eV_per_atom": -0.488, "structure_is_from": "Alexandria"}, {"formula": "Ti2Ga", "space_group": "P6_3/mmc", "share_of_atoms": 0.25, "formation_energy_eV_per_atom": -0.46, "structure_is_from": "the Materials Project"}, {"formula": "TiMo2", "space_group": "I4/mmm", "share_of_atoms": 0.25, "formation_energy_eV_per_atom": -0.147, "structure_is_from": "OQMD"}], "energy_above_that_mixture_meV_per_atom": -20}, "notes_on_the_results": {"notes": ["The crystal lies 11 meV per atom above another structure of this formula, one from our own calculations in space group Cmcm. That structure has a formation energy of −0.426 eV per atom and 15.6 Å³ per atom, and is listed with 8 atoms in its primitive cell. On its own mesh of k-points, that structure's gap is zero in r²SCAN.", "The relaxed crystal is itself among the listed phases, one from OQMD.", "No lower state came from starting with parallel or opposed spins."]}, "run_times": {"relaxation_and_ground_state": ["The learned potential PET-MAD, first guess at the structure, which DFT may not use (4 atoms): 12 s on 4 vCPUs (AMD EPYC).", "r²SCAN single point, 11 runs: from 6 s (4 atoms, 486 k-points, light settings) to 19 s (8 atoms, 256 k-points, spin-polarised, light settings) on 4 vCPUs (AMD EPYC), summing to 2.1 min.", "r²SCAN relaxation (4 atoms, 576 k-points, 4 steps): 12 s on 4 vCPUs (AMD EPYC).", "r²SCAN relaxation (4 atoms, 3,200 k-points, 5 steps): 11 s on 16 vCPUs (AMD EPYC).", "r²SCAN single point with band energies (4 atoms, 720 k-points, bands at 306 k-points): 17 s on 4 vCPUs (AMD EPYC).", "Together these used 14 vCPU-minutes."]}}